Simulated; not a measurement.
{"formula": "ZrTi2Nb6", "space_group": "C2/m", "property": "magnetic moments under pressure", "method": {"name": "r²SCAN, from cells of slightly less and more volume with the shape and atoms relaxed, at 0 K", "program": "dft", "known_error": "In our tests of r²SCAN on three strongly magnetic metals, the net moment's fall with pressure was within 12% of the measured one in two of them, but three times too small in YFe₂, and in 29 crystals whose d ln m/d ln V was 1 or more, another meta-GGA found no magnetic order in half, and typically differed by a factor of two in the rest."}, "caution": "The crystal's structure or ground state is in some doubt; see the notes after the results.", "values": {"log_moment_slope_with_log_volume": 12.1, "hydrostatic_bulk_modulus_GPa": 139}, "structure": {"cell": {"a": 10, "b": 4.689, "c": 7.247, "beta": 103.61}, "sites": [["Zr", "2a", 0, 0, 0], ["Ti", "4i", 0.1151, 0, 0.659], ["Nb", "4i", 0.224, 0, 0.3388], ["Nb", "4i", 0.326, 0, 0.0094], ["Nb", "4i", 0.4373, 0, 0.6604]], "relaxed_in": "r²SCAN", "starting_structure": "a calculated one from the Alexandria database"}, "ground_state": {"method": "r²SCAN", "program": "dft", "energy_above_hull_meV_per_atom": 55, "magnetic_order": "antiferromagnetic", "kind_of_order_is_decided_in_this_method": false}, "notes_on_the_results": {"notes": ["With 2% less and more volume (steps of 0.02 in ln V), and the shape and atoms relaxed, in the same magnetic order, the pressure changes by +2.87 and −2.68 GPa, which is a bulk modulus of 139 GPa. Each 1% of volume changes a by 0.39%, b by 0.38% and c by 0.24%, and the angles too.", "The integral of the spin density's size, which is 0.23 μB per atom, changes by −26.25% when squeezed and by +22.17% when stretched, so d ln m/d ln V is 12.10.", "The remaining notes are on the crystal's structure and ground state.", "The magnetic order is undecided, since the lowest states are too close to rank with confidence. DFT often gives a metal weak moments that the real one lacks, so this one's may not be real."]}, "run_times": {"this_property": ["r²SCAN relaxation in a fixed cell, 11 runs (18 atoms, 288 k-points, spin-polarised): from 63 s (2 steps) to 7.8 min (5 steps) on 16 vCPUs, summing to 31 min."]}}